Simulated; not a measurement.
{"formula": "K2TlLaCl6", "space_group": "P2_1/c", "property": "orbital make-up of the electronic states", "method": {"name": "r²SCAN+rVV10, with Löwdin's projections of the states", "program": "our DFT code", "known_error": "In our tests on 61 crystals, our DFT code and VASP agreed within 0.05 eV on a centre and 1 point on a share nine times in ten, but another choice of orbitals often changes a share by 10 to 60% of itself, and typically moves a centre by 0.1 eV, or by 0.3 for an early metal's d and 0.7 for a metal's p."}, "notes": ["Our DFT code projects the states on free atoms' orbitals, made orthogonal by Löwdin's method, and our own script averages over energy, so counts and shares are approximate.", "A shell's centre is the mean energy of the middle 80% of its filled states, over all its element's atoms, and its marks are the means around their 10% and 90% points. Its count includes its share of the bonds, so a formally empty shell has one too.", "Energies are from the valence-band top, and states are counted down to −12 eV, or −17 for K 3p, Tl 6s, Tl 6p, La 5d and Cl 3p. A shell may have gaps between its marks, so its centre is a mean and needn't be a level. Weight in a distant band can pull a mark far out, and the centre too.", "The shares of the highest filled and the lowest empty state are means over any states that are degenerate with them. Those within 0.3 eV can differ, since a flatter band nearby can outweigh that state.", "The rest of the states lies in shells that aren't named, such as most elements' outer s, or in no orbital, as between the atoms. Most metals' empty p shells aren't projected on, so their neighbours' counts and shares take in part of that weight.", "The d shell of La is wide enough to take in part of the neighbours' states, so its weight in the filled states can be too high.", "The f shell of La is empty in the free atom, so its count is mixed in from other states, and its weight in the filled states depends much on the projection.", "r²SCAN puts the empty f levels of La too low, so their share of the lowest empty states can be too high.", "These states are calculated without spin–orbit coupling, which would split Tl 6p.", "The remaining notes are on the crystal's structure and ground state.", "Without spin–orbit coupling, the gap in r²SCAN+rVV10 of a halide of Tl or Pb is typically about 10% too narrow.", "With spin–orbit coupling a gap in r²SCAN+rVV10 is usually too narrow, so it needn't be nearer the real one than the gap without."], "values": {"filled_shells": {"K 3p": {"electrons_per_atom": 6.0, "centre_eV": -11.83, "lower_mark_eV": -11.9, "upper_mark_eV": -11.8}, "Tl 6s": {"electrons_per_atom": 1.9, "centre_eV": -2.73, "lower_mark_eV": -4.1, "upper_mark_eV": -0.1}, "Tl 6p": {"electrons_per_atom": 0.8, "centre_eV": null, "lower_mark_eV": null, "upper_mark_eV": -1.5}, "La 5d": {"electrons_per_atom": 1.6, "centre_eV": null, "lower_mark_eV": null, "upper_mark_eV": -1.5}, "La 4f": {"electrons_per_atom": 0.2, "centre_eV": -1.31, "lower_mark_eV": -1.9, "upper_mark_eV": -0.6}, "Cl 3p": {"electrons_per_atom": 5.6, "centre_eV": -1.6, "lower_mark_eV": -2.5, "upper_mark_eV": -1.0}}, "shares_within_0.3_eV_of_the_valence_band_top_percent": {"Cl 3p": 62, "Tl 6s": 32, "La 5d": 2, "La 4f": 1, "the rest": 3}, "shares_within_0.3_eV_of_the_conduction_band_bottom_percent": {"La 4f": 95, "Tl 6p": 2, "Cl 3p": 1, "La 5d": 1, "the rest": 2}, "shares_of_the_highest_filled_state_percent": {"Cl 3p": 62, "Tl 6s": 34, "La 4f": 2, "the rest": 2}, "shares_of_the_lowest_empty_state_percent": {"La 4f": 94, "Tl 6p": 3, "the rest": 2}}, "structure": {"cell": {"a": 7.435, "b": 8.148, "c": 12.391, "beta": 121.61}, "sites": [["K", "4e", 0.2, 0.0869, 0.7375], ["Tl", "2a", 0, 0, 0], ["La", "2d", 0.5, 0, 0.5], ["Cl", "4e", 0.1363, 0.1698, 0.4422], ["Cl", "4e", 0.2511, 0.7167, 0.4105], ["Cl", "4e", 0.4201, 0.0779, 0.26]], "relaxed_in": "r²SCAN+rVV10", "starting_structure": "a calculated one from the Alexandria database"}, "ground_state": {"method": "r²SCAN+rVV10", "program": "our DFT code", "energy_above_hull_meV_per_atom": 68, "magnetic_order": "none"}, "notes_on_the_results": {"notes": ["Part of Tl 6p lies far down, among the s bands, which pull its lower mark down to −14.0 eV, and can pull its centre too, which comes out at −4.44 eV, so neither is given as a value.", "Part of La 5d lies far down, among the s bands, which pull its lower mark down to −13.9 eV, and can pull its centre too, which comes out at −3.68 eV, so neither is given as a value.", "The highest energy at which K 3p holds most of the states is −11.69 eV, and the next band begins 2.30 eV above that."]}, "run_times": {"this_property": ["Our DFT code, r²SCAN+rVV10 single point with density of states (20 atoms, 36 k-points, 336-point k-mesh for the density of states): 61 s on 16 vCPUs (Intel Xeon)."]}}